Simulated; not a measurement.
{"material": "amorphous SiO₂/largely crystalline HfO₂ with an oxide layer of 75% Sr and 25% Lu", "family": "dipole layers between amorphous silica and largely crystalline hafnia", "design": {"dopant": "Sr", "codopant": "Lu", "share": 25}, "added_cations_1e14_per_cm2": {"Lu": 1.81, "Sr": 5.44}, "method": "Learned potentials made this structure. NEP89 quenched the two films, and PET-MAD relaxed them, and then, with every mass set to 25 u, melted the middle of the stack at 5000 K, held it at 3200 K for 4.5 ps, cooled it to 1400 K in 9 ps and then to 100 K, and relaxed it. r²SCAN at 500 eV (PAW, Γ point, dipole correction) then relaxed it for up to 12 steps, towards 0.12 eV/Å. Atoms tagged 0 stayed where the potentials put them, and those tagged 2 moved as one body. The undoped stacks' and crystalline oxides' values were calculated beforehand in the DFT code, with the same PAW files. A threshold shift is the vacuum step of a blank, which is the same stack with a layer of HfO₂, less this stack's.", "check_against_measurements": "This method missed its check: for six elements, differences between mean shifts were 0.32 V off, where 0.25 was allowed and predicting no change gives 0.44. That supports a large change's direction, and not its size. The other quantities are unchecked. No measured shift was compared for Lu. Measured with Sr alone, in other stacks: the most negative of five caps of unknown dose (Kirsch et al., Applied Physics Letters, 2008), whose shifts were 0.25 to 0.6 V in size (Sivasubramani et al., VLSI Symposium 2007).", "limits": "There is no silicon channel, gate metal or fixed charge, and the layer was put at the interface by hand. The potentials have no explicit long-range electrostatics. PET-MAD's energies favour large dipoles more than r²SCAN's do, so it probably exaggerates differences between layers. The slab's free faces can set its gap. The melt's height is fixed by an assumed volume for each oxide, which the added thickness mostly repeats.", "note": "This is one small glass. Its step scatters from glass to glass by 0.6 to 1.2 V, depending on the layer, so only the mean of many is a prediction. A state's shares are as the DFT code divides it among the atoms, and another division would give other shares.", "zero_of_the_shifts": "The blank only adds HfO₂ to HfO₂, which should shift nothing, yet its vacuum step lies 0.26 ± 0.05 V from that of the stack with no layer, for an unknown cause. So the zero of these shifts is unsure by about that much, and those from the blank were mostly more negative than the measured ones.", "threshold_shift_of_all_cells_V": {"mean": -1.041, "standard_error": 0.085, "cells": 128, "mean_from_the_stack_with_no_layer": -0.776}, "r2SCAN": {"vacuum_step_hafnia_less_silica_eV": -0.548, "slab_gap_eV": 4.107, "highest_filled_state_shares": {"Si": 0.0, "O": 0.92, "Hf": 0.02, "Sr": 0.02, "Lu": 0.03}, "lowest_empty_state_shares": {"Si": 0.08, "O": 0.64, "Hf": 0.05, "Sr": 0.21, "Lu": 0.02}, "threshold_shift_V": -1.385, "largest_force_left_eV_per_angstrom": 0.085, "dopants": {"Lu": {"effective_coordination_number": 4.96, "oxygen_bond_angstrom": 2.199, "share_of_its_oxygens_on_Si": 0.5, "share_of_its_oxygens_on_Hf": 0.6}, "Sr": {"effective_coordination_number": 4.69, "oxygen_bond_angstrom": 2.529, "share_of_its_oxygens_on_Si": 0.62, "share_of_its_oxygens_on_Hf": 0.5}}, "Si_O_Si_bridges": 42, "oxygens_on_one_Si": 13, "O_O_bonds": 0}, "structure_from_the_learned_potentials": {"cell_angstrom": [10.5, 10.5, 29.0], "elements": "Si O O O O Si Si O O O Si O Si O O Si Si O Si Si O O O O O O O Si O O Si O O O O O O O Si O Si Si O O Si O Si O O O O Si O O O O Si O O O Si O O Si O O Si O O Si Si Si O Hf Hf O O O O O O O O Hf O Hf O O O O O Hf O Hf O Hf O O O O O Hf Hf O O Hf Hf O O O O O Hf Hf O O O O Hf Hf O O O O Hf Hf O O O O Hf Hf O O Hf Hf O Hf Hf O O O Hf O Sr O O Sr Lu O O O Sr O Lu Sr Sr O Sr O O", "tags": "00000101101101110010101010110010110000110110010101101101111000011010010022122212111111222121212112212111221211122211112212211211122222211221221111111111111111111", "positions_angstrom": [[2.89, 8.423, 5.723], [7.888, 6.806, 6.071], [8.286, 2.009, 7.05], [9.665, 8.575, 5.575], [4.387, 8.602, 5.148], [9.632, 3.029, 12.628], [6.776, 9.222, 8.605], [4.191, 3.776, 9.328], [0.161, 4.317, 12.323], [8.072, 8.752, 7.741], [1.473, 9.009, 16.203], [0.351, 5.51, 9.973], [1.938, 3.24, 6.79], [7.198, 10.4, 9.648], [7.836, 6.542, 13.324], [9.343, 5.056, 9.675], [1.843, 8.073, 8.264], [3.144, 2.26, 6.311], [9.132, 9.81, 15.887], [1.388, 6.0, 6.265], [5.832, 2.188, 10.604], [4.971, 0.527, 5.558], [1.878, 7.42, 16.303], [1.742, 9.541, 5.366], [8.473, 5.683, 10.879], [8.966, 5.626, 8.26], [7.11, 9.154, 12.162], [7.578, 5.33, 12.224], [0.643, 9.047, 7.723], [0.4, 2.81, 6.486], [10.159, 2.228, 9.925], [2.182, 4.626, 6.027], [1.244, 6.706, 12.042], [8.155, 3.853, 12.746], [7.006, 9.18, 5.313], [5.868, 2.868, 6.002], [1.496, 6.551, 7.796], [10.315, 5.756, 5.968], [2.146, 8.028, 11.523], [6.113, 8.284, 9.806], [8.16, 8.385, 6.146], [4.614, 1.407, 11.436], [9.436, 1.902, 11.369], [10.125, 0.452, 6.095], [8.85, 5.644, 6.636], [3.289, 1.855, 10.62], [0.329, 9.528, 6.185], [2.142, 8.067, 9.841], [4.987, 1.571, 8.062], [9.243, 3.473, 9.432], [1.424, 9.261, 12.214], [9.874, 1.693, 7.067], [1.107, 2.636, 10.449], [4.938, 10.306, 11.117], [2.157, 7.042, 5.288], [3.676, 7.603, 11.835], [6.366, 9.629, 10.85], [2.551, 4.615, 10.931], [0.174, 9.475, 15.267], [5.635, 9.435, 7.478], [4.702, 1.822, 6.469], [6.578, 3.609, 8.364], [3.113, 8.473, 7.34], [1.091, 5.214, 11.371], [2.668, 9.88, 15.547], [1.97, 3.516, 8.375], [2.594, 3.22, 9.906], [10.328, 1.296, 8.552], [8.047, 4.34, 6.172], [5.425, 2.745, 9.13], [7.188, 3.207, 6.894], [5.518, 9.542, 5.864], [3.521, 2.036, 22.024], [0.02, 0.565, 23.418], [3.532, 4.688, 19.712], [7.016, 2.035, 22.029], [5.266, 4.523, 23.794], [5.272, 6.964, 23.845], [5.236, 8.676, 20.278], [5.272, 9.772, 23.791], [5.195, 5.767, 20.072], [1.643, 0.672, 19.963], [8.845, 8.669, 20.067], [3.451, 10.064, 19.718], [8.798, 3.864, 20.027], [0.168, 4.763, 19.678], [0.018, 4.563, 21.837], [0.015, 7.287, 22.032], [0.026, 9.814, 21.833], [8.634, 0.74, 19.44], [1.773, 9.769, 23.788], [6.891, 7.237, 15.307], [3.518, 4.564, 21.839], [1.914, 7.359, 18.559], [0.018, 2.038, 22.031], [5.35, 7.316, 18.753], [0.248, 1.1, 17.866], [3.519, 7.284, 22.035], [8.766, 4.523, 23.793], [3.564, 6.158, 18.222], [7.023, 7.282, 22.026], [1.778, 2.152, 18.516], [8.642, 7.49, 18.205], [1.888, 8.61, 20.16], [1.773, 1.711, 23.841], [3.521, 0.565, 23.416], [5.098, 2.059, 18.086], [8.765, 6.967, 23.852], [3.736, 8.689, 18.244], [10.259, 2.208, 13.818], [6.672, 3.363, 18.02], [3.525, 9.809, 21.834], [7.019, 5.817, 23.421], [8.767, 3.153, 22.32], [5.158, 3.257, 20.164], [1.152, 9.196, 17.813], [1.868, 5.872, 20.011], [3.328, 0.866, 18.082], [7.018, 0.567, 23.42], [8.768, 8.403, 22.317], [6.814, 8.775, 18.23], [1.766, 4.519, 23.793], [8.773, 9.776, 23.785], [9.227, 9.288, 17.426], [6.848, 4.458, 19.714], [1.768, 8.4, 22.317], [8.297, 6.576, 16.489], [7.257, 6.26, 18.951], [3.511, 3.434, 18.0], [5.266, 1.716, 23.847], [5.268, 3.155, 22.319], [5.272, 8.401, 22.318], [1.762, 6.962, 23.847], [7.019, 9.813, 21.836], [0.014, 5.815, 23.423], [7.117, 10.018, 19.768], [1.794, 3.357, 20.196], [1.77, 3.153, 22.317], [3.516, 5.815, 23.424], [5.412, 7.312, 16.705], [8.767, 1.716, 23.846], [7.02, 4.56, 21.838], [10.415, 10.205, 19.308], [5.454, 6.119, 14.392], [6.639, 0.612, 14.19], [5.587, 8.86, 14.569], [4.492, 1.508, 13.012], [3.669, 5.764, 15.886], [4.603, 9.56, 16.381], [8.561, 0.776, 15.738], [10.397, 6.57, 18.647], [0.496, 3.76, 18.021], [4.498, 6.084, 9.952], [5.425, 0.623, 19.485], [5.504, 7.474, 12.818], [8.909, 2.506, 17.371], [9.552, 8.262, 12.911], [6.061, 5.6, 11.704], [1.821, 0.809, 13.539], [8.23, 8.855, 14.909], [5.53, 0.984, 16.454]]}, "structure_after_r2SCAN": {"cell_angstrom": [10.5, 10.5, 29.0], "elements": "Si O O O O Si Si O O O Si O Si O O Si Si O Si Si O O O O O O O Si O O Si O O O O O O O Si O Si Si O O Si O Si O O O O Si O O O O Si O O O Si O O Si O O Si O O Si Si Si O Hf Hf O O O O O O O O Hf O Hf O O O O O Hf O Hf O Hf O O O O O Hf Hf O O Hf Hf O O O O O Hf Hf O O O O Hf Hf O O O O Hf Hf O O O O Hf Hf O O Hf Hf O Hf Hf O O O Hf O Sr O O Sr Lu O O O Sr O Lu Sr Sr O Sr O O", "tags": "00000101101101110010101010110010110000110110010101101101111000011010010022122212111111222121212112212111221211122211112212211211122222211221221111111111111111111", "positions_angstrom": [[2.89, 8.423, 5.723], [7.888, 6.806, 6.071], [8.286, 2.009, 7.05], [9.665, 8.575, 5.575], [4.387, 8.602, 5.148], [9.688, 2.958, 12.619], [6.776, 9.222, 8.605], [4.199, 3.763, 9.31], [0.188, 4.274, 12.319], [8.072, 8.752, 7.741], [1.587, 8.647, 16.266], [0.382, 5.48, 9.962], [1.938, 3.24, 6.79], [7.195, 10.366, 9.679], [7.874, 6.411, 13.336], [9.37, 5.042, 9.668], [1.843, 8.073, 8.264], [3.144, 2.26, 6.311], [9.257, 9.497, 15.95], [1.388, 6.0, 6.265], [5.851, 2.178, 10.604], [4.971, 0.527, 5.558], [2.035, 7.072, 16.337], [1.742, 9.541, 5.366], [8.514, 5.65, 10.887], [8.966, 5.626, 8.26], [7.079, 9.057, 12.176], [7.612, 5.232, 12.213], [0.643, 9.047, 7.723], [0.4, 2.81, 6.486], [10.182, 2.214, 9.92], [2.182, 4.626, 6.027], [1.279, 6.656, 12.032], [8.205, 3.765, 12.726], [7.006, 9.18, 5.313], [5.868, 2.868, 6.002], [1.496, 6.551, 7.796], [10.315, 5.756, 5.968], [2.182, 7.977, 11.52], [6.106, 8.254, 9.781], [8.16, 8.385, 6.146], [4.646, 1.394, 11.46], [9.466, 1.858, 11.347], [10.125, 0.452, 6.095], [8.85, 5.644, 6.636], [3.325, 1.849, 10.634], [0.329, 9.528, 6.185], [2.131, 8.061, 9.842], [4.987, 1.571, 8.062], [9.27, 3.462, 9.425], [1.456, 9.193, 12.24], [9.874, 1.693, 7.067], [1.133, 2.615, 10.433], [4.946, 10.293, 11.116], [2.157, 7.042, 5.288], [3.717, 7.559, 11.8], [6.352, 9.567, 10.865], [2.578, 4.58, 10.933], [0.286, 9.106, 15.326], [5.635, 9.435, 7.478], [4.702, 1.822, 6.469], [6.578, 3.609, 8.364], [3.113, 8.473, 7.34], [1.116, 5.167, 11.362], [2.76, 9.581, 15.648], [1.97, 3.516, 8.375], [2.62, 3.198, 9.905], [10.328, 1.296, 8.552], [8.047, 4.34, 6.172], [5.434, 2.732, 9.137], [7.188, 3.207, 6.894], [5.518, 9.542, 5.864], [3.67, 1.634, 22.093], [0.169, 0.163, 23.486], [3.672, 4.307, 19.781], [7.165, 1.633, 22.098], [5.414, 4.121, 23.863], [5.42, 6.562, 23.914], [5.388, 8.271, 20.341], [5.421, 9.37, 23.859], [5.341, 5.386, 20.137], [1.795, 0.28, 20.051], [8.996, 8.272, 20.117], [3.601, 9.662, 19.806], [8.942, 3.489, 20.076], [0.31, 4.382, 19.745], [0.166, 4.161, 21.906], [0.164, 6.884, 22.101], [0.174, 9.412, 21.902], [8.781, 0.348, 19.541], [1.922, 9.367, 23.857], [6.977, 6.978, 15.342], [3.666, 4.162, 21.907], [2.046, 6.963, 18.616], [0.167, 1.636, 22.1], [5.49, 6.925, 18.805], [0.396, 0.704, 17.96], [3.667, 6.882, 22.103], [8.915, 4.121, 23.861], [3.706, 5.761, 18.273], [7.172, 6.88, 22.094], [1.926, 1.75, 18.609], [8.778, 7.118, 18.228], [2.026, 8.217, 20.218], [1.921, 1.309, 23.909], [3.67, 0.163, 23.484], [5.243, 1.698, 18.201], [8.913, 6.565, 23.921], [3.86, 8.297, 18.328], [10.349, 2.119, 13.779], [6.804, 3.004, 18.085], [3.673, 9.407, 21.902], [7.168, 5.414, 23.49], [8.916, 2.751, 22.388], [5.304, 2.87, 20.223], [1.247, 8.791, 17.878], [2.01, 5.495, 20.07], [3.488, 0.46, 18.167], [7.166, 0.165, 23.488], [8.917, 8.001, 22.386], [6.95, 8.389, 18.29], [1.915, 4.117, 23.862], [8.921, 9.374, 23.854], [9.316, 8.956, 17.475], [6.996, 4.094, 19.78], [1.917, 7.998, 22.385], [8.404, 6.287, 16.482], [7.402, 5.872, 18.967], [3.647, 3.037, 18.076], [5.415, 1.314, 23.916], [5.416, 2.753, 22.388], [5.42, 7.999, 22.387], [1.911, 6.559, 23.915], [7.168, 9.41, 21.905], [0.162, 5.413, 23.491], [7.267, 9.614, 19.843], [1.942, 2.974, 20.27], [1.918, 2.751, 22.386], [3.664, 5.412, 23.493], [5.519, 6.977, 16.747], [8.915, 1.314, 23.915], [7.168, 4.158, 21.906], [10.563, 9.81, 19.409], [5.507, 5.921, 14.381], [6.737, 0.378, 14.318], [5.668, 8.648, 14.651], [4.555, 1.482, 13.04], [3.812, 5.378, 15.917], [4.696, 9.239, 16.506], [8.778, 0.495, 15.753], [10.523, 6.173, 18.693], [0.646, 3.365, 18.106], [4.569, 6.054, 9.935], [5.582, 0.228, 19.562], [5.52, 7.366, 12.883], [9.044, 2.118, 17.511], [9.615, 8.088, 12.945], [6.101, 5.508, 11.685], [1.854, 0.608, 13.676], [8.307, 8.606, 14.958], [5.681, 0.652, 16.544]]}, "run_times": ["melt and quench of 2 cells with the learned potential PET-MAD, 64 runs (161 atoms): 2,335 to 5,266 s each on 4 vCPUs (AMD EPYC, Intel Xeon).", "r²SCAN relaxation, 128 runs (161 atoms): 110 to 1,275 s each on 16 vCPUs (AMD EPYC, Intel Xeon).", "HSE06 single point, 4 runs (161 atoms): 382 to 676 s each on 16 vCPUs (AMD EPYC)."]}